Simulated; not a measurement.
{"property": "XPS core-level shifts at a defect", "host": "Hf₀.₅Zr₀.₅O₂ in hafnia's polar orthorhombic form, with Hf and Zr in alternate (001) planes", "formula": "HfZrO4", "space_group": "Pc", "defect": "La on a site of Hf next to Y on a site of Hf", "symbol": "La_Hf–Y_Hf(0)", "charge": 0, "series": ["Core-level shifts of Y in Hf₀.₅Zr₀.₅O₂ in hafnia's polar orthorhombic form, with Hf and Zr in alternate (001) planes", "Core-level shifts of the host's atoms around a guest on a site of Hf next to Y on a site of Hf in Hf₀.₅Zr₀.₅O₂ in hafnia's polar orthorhombic form, with Hf and Zr in alternate (001) planes"], "method": "Every value is calculated by DFT, and not measured, in the plane-wave PAW program VASP 6.6.1. The cell has 144 sites, on a lattice from r²SCAN in our DFT code, with one mean-value k-point, a cutoff of 410 eV and the PAW files Hf_sv_GW, La, O, Y_sv and Zr_sv. The start is the lowest state of this charge in an earlier search of many sites, shapes and spins, in r²SCAN and HSE06. Its relaxation is in the meta-GGA r²SCAN, as a closed shell. That state's bonds, charges and core levels are used to choose at most three atoms, within 5.5 Å of the defect. On that structure, r²SCAN, the screened hybrid HSE06 and the GGA PBEsol give each one's binding energy as the difference of two total energies (ΔSCF), without and with a whole core hole. Its electron leaves the cell, the valence electrons relax, and the atoms and the other core electrons are held. The hole has no spin, and there is no spin–orbit coupling. Such an energy holds a constant of the PAW file, so only its shift is given, from a reference in the same supercell. Our own code aligns each cell with the perfect one by its far atoms' core levels, and takes out the potential of a charged defect's images, as Kumagai and Oba's point charges (Phys. Rev. B 89, 195205) in the crystal's calculated static permittivity. Bader charges are from critic2, with the smooth valence density summed in the whole density's basins, so they can differ from all-electron ones. The warm-ups start from neutral atoms' density, which in a charged cell draws a harmless warning from VASP's mixer (BRMIX).", "definitions": "A positive shift is to a higher binding energy. It's that between two peaks of one sample, with one Fermi level, in the limit of few defects. A defect that moves the Fermi level also moves all the peaks together, which isn't counted. A charged defect's own potential is counted, with no screening by free carriers or by a nearby defect of the other sign. The initial-state part is from the Kohn–Sham core level in the ground state, and the screening part is the rest, which is negative where the electrons screen the hole better than at the reference. The final state is the one that an SCF with a closed shell reached, and there are no satellites, widths or intensities. Few atoms lie beside a dilute defect, so a shift doesn't show that its peak could be seen. A small v is a vacancy.", "lab_check": "This method missed its lab check, whose mark was a mean miss of 25%. On 36 shifts of a host's atom with one or two known bonds changed, r²SCAN's mean miss was 0.63 eV, or 56% of the measured shifts' mean size (59% in HSE06 and 52% in PBEsol). Of the 34 that were measured at 0.3 eV or more, it gave 33 the right sign and 1 almost no shift, but it gave the smaller shift of Si–H in silicon the wrong sign. All are lines of O, C, Si, Ge or As, so no metal's line was checked, and none was measured at a lone defect in a bulk crystal. They are of the same bond at a surface, at an interface or in a film, where its strain, screening and charge differ. Our shift was too large in 13 of the 14 where our defect was charged (mostly O–H), and too small in 15 of the 22 where it was neutral. On 6 shifts between two forms of a guest, mostly in heavily doped or implanted samples, r²SCAN's mean miss was 2.55 eV (89%), with every sign right. Most of that miss is from two shifts in SiO₂ between forms of opposite charge, which it made about 2.5 times too large.", "known_error": "In our tests in r²SCAN, a cell about twice as large moved 35 shifts at 16 charged defects by a mean 0.02 eV (1.5% of their mean size) and at most 0.08, and 12 shifts at 6 neutral ones by a mean 0.04 eV (6%) and at most 0.15, at a deep defect in silicon. A cutoff of 600 eV with harder PAW files for the light elements moved 20 shifts by a mean 0.01 eV (0.7%). Like atoms' core levels in the perfect cells differ by up to 0.04 eV, and mostly by under 0.01, so a shift of under 0.1 eV means little. Searching 61 defects again, with three times the random moves, found a lower state at 7 of their 183 stable charges (4%).", "notes": ["La's own line isn't given, as charge that falls into its 4f shell splits that line."], "lines": [{"line": "Y 3d", "atom": "Y2", "which": "the defect's own Y", "neighbours_in_r²SCAN": "8 O at 2.10 to 2.60 Å", "Bader_charge_in_r²SCAN_e": 2.22, "against": "the line of Y_Hf(-1) in the same crystal", "shift_eV": {"r²SCAN": 0.22, "HSE06": 0.26, "PBEsol": 0.2}, "agreement_between_methods": "The three methods agree on the sign. They span 0.06 eV, or 26% of their mean size.", "parts_in_r²SCAN_eV": {"initial_state": 0.22, "screening": 0.0}, "alignment_and_images_included_in_r²SCAN_eV": 0.23, "reference_sites_in_r²SCAN": [{"neighbours": "7 O at 2.16 to 2.35 Å", "Bader_charge_e": 2.24}]}, {"line": "O 1s", "atom": "O6", "which": "the O whose bonds the defect changes most, or one of several such, which is on or near a site of its own, 2.3 Å from the nearest part of the defect", "neighbours_in_r²SCAN": "1 O at 1.49 Å, 1 Zr at 2.15 Å, 1 Y at 2.25 Å and 1 La at 2.49 Å", "Bader_charge_in_r²SCAN_e": -0.75, "against": "the line of O on the same kind of site in the perfect crystal", "note": "With the hole the lowest empty level lies only 0.12 eV in r²SCAN and 0.06 eV in PBEsol above the highest filled one, at this k-point, and the far atoms feel only part of the charge that they do of a hole in the perfect crystal (72% in r²SCAN and 65% in PBEsol). So some charge may have fallen towards that hole, or another final state may lie close by, and this shift is less sure.", "shift_eV": {"r²SCAN": 2.96, "HSE06": 3.27, "PBEsol": 2.74}, "shift_from_the_mean_line_of_all_its_sites_eV": {"r²SCAN": 2.73, "HSE06": 3.03, "PBEsol": 2.52}, "agreement_between_methods": "The three methods agree on the sign. They span 0.53 eV, or 18% of their mean size.", "parts_in_r²SCAN_eV": {"initial_state": 3.03, "screening": -0.07}, "alignment_and_images_included_in_r²SCAN_eV": 0.04, "reference_sites_in_r²SCAN": [{"share": 0.25, "neighbours": "2 Hf at 2.12 to 2.24 Å and 2 Zr at 2.15 to 2.26 Å", "Bader_charge_e": -1.34, "shift_from_the_mean_eV": 0.21}, {"share": 0.25, "neighbours": "2 Hf at 2.13 to 2.25 Å and 2 Zr at 2.13 to 2.26 Å", "Bader_charge_e": -1.34, "shift_from_the_mean_eV": 0.23}, {"is_this_atom's": true, "share": 0.25, "neighbours": "2 Hf at 2.04 to 2.13 Å and 1 Zr at 2.17 Å", "Bader_charge_e": -1.32, "shift_from_the_mean_eV": -0.22}, {"share": 0.25, "neighbours": "2 Zr at 2.04 to 2.16 Å and 1 Hf at 2.13 Å", "Bader_charge_e": -1.32, "shift_from_the_mean_eV": -0.22}]}, {"line": "Zr 3d", "atom": "Zr17", "which": "of the Zr at and around the defect, the one with the largest initial-state shift, which is on or near a site of its own, 3.7 Å from the nearest part of the defect", "neighbours_in_r²SCAN": "7 O at 2.04 to 2.51 Å", "Bader_charge_in_r²SCAN_e": 2.65, "against": "the line of Zr in the perfect crystal", "shift_eV": {"r²SCAN": 0.29, "HSE06": 0.33, "PBEsol": 0.27}, "agreement_between_methods": "The three methods agree on the sign. They span 0.06 eV, or 20% of their mean size.", "parts_in_r²SCAN_eV": {"initial_state": 0.34, "screening": -0.05}, "alignment_and_images_included_in_r²SCAN_eV": 0.04, "reference_sites_in_r²SCAN": [{"neighbours": "7 O at 2.04 to 2.26 Å", "Bader_charge_e": 2.67}]}], "structure_in_r²SCAN": {"shape": "One La lies on a 7-fold site of Hf, with 8 O at 2.29 to 2.90 Å. One Y lies 0.44 Å from a 7-fold site of Hf, with 8 O at 2.10 to 2.60 Å. Those two atoms are 3.72 Å apart. Of the host's other atoms, these have drawn together: O–O from 2.54 to 1.49 Å.", "largest_force_eV_per_Å": 0.03, "triplet_above_the_closed_shell_at_this_structure_and_k_point_eV": 3.35, "nearest_and_most_shifted_atoms": {"columns": "atom, x, y and z (Å from the defect's middle), Bader charge (e), and initial-state shift (eV; O 1s, Y 3d and Zr 3d) from its own site in the perfect crystal, or for one of the defect's own atoms from its reference", "rows": ["La1 1.422 -1.195 -0.103 +2.15 –", "Y2 -1.421 1.196 0.103 +2.22 +0.22", "O3 -2.619 2.460 1.282 -1.34 -0.12", "O4 -1.939 -0.565 -0.946 -1.35 -0.20", "O5 -0.370 0.148 1.741 -1.35 +0.00", "O6 0.593 1.016 -0.890 -0.75 +3.03", "O7 0.062 -2.497 1.211 -1.32 -0.18", "O8 -2.738 2.378 -1.385 -1.35 -0.09", "O9 3.376 -0.251 -0.963 -1.31 -0.17", "O10 2.188 -0.317 1.950 -1.30 -0.29", "O11 0.137 2.381 -1.293 -0.76 +2.84", "O12 -0.113 -2.488 -1.475 -1.33 -0.16", "O13 2.703 -2.817 -1.426 -1.34 -0.32", "O14 0.141 2.739 1.217 -1.35 -0.28", "O15 2.824 -2.758 1.197 -1.32 -0.15", "O16 -3.035 -0.257 1.527 -1.36 +0.24", "Zr17 -1.490 3.706 -2.669 +2.65 +0.34", "O18 -3.177 4.643 -3.353 -1.30 +0.27", "O19 2.841 2.299 -4.009 -1.34 +0.29"]}, "references": {"Y_Hf(-1)": "One Y lies on a 7-fold site of Hf, with 7 O at 2.16 to 2.35 Å."}, "primitive_cell_Å": ["0.0000 5.0511 0.0000", "-0.0077 0.0000 5.0781", "5.2654 0.0000 -0.0080"], "supercell_matrix": [[-2, 1, -1], [1, -2, -1], [-1, -2, 1]], "nearest_image_Å": 12.5}, "run_times": ["r²SCAN relaxation in VASP, with core levels and a triplet's single point, 2 runs (144 atoms): 928 to 1,194 s each on 16 vCPUs (AMD EPYC, Intel Xeon).", "r²SCAN relaxation of the perfect cell in VASP, with core levels (144 atoms): 748 s on 16 vCPUs (AMD EPYC).", "r²SCAN single point in VASP, and its Bader charges in critic2, 3 runs (144 atoms): 177 to 243 s each on 16 vCPUs (AMD EPYC, Intel Xeon).", "r²SCAN single points without a core hole and with each, in VASP, from a semilocal warm-up, 4 runs (144 atoms): 470 to 3,413 s each on 16 vCPUs (AMD EPYC, Intel Xeon).", "HSE06 single point without a core hole, in VASP, from a semilocal warm-up, 3 runs (144 atoms): 1,276 to 1,932 s each on 16 vCPUs (AMD EPYC).", "HSE06 single point with a core hole, in VASP, from a semilocal warm-up, 9 runs (144 atoms): 953 to 2,321 s each on 16 vCPUs (AMD EPYC, Intel Xeon).", "PBEsol single points without a core hole and with each, in VASP, from a semilocal warm-up, 4 runs (144 atoms): 399 to 1,442 s each on 16 vCPUs (AMD EPYC).", "PBEsol single point without a core hole, in VASP, from a semilocal warm-up (144 atoms): 122 s on 16 vCPUs (AMD EPYC)."]}